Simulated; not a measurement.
{"formula": "Pt2AuB2", "space_group": "I4/mmm", "property": "electric field gradients and quadrupole couplings", "method": {"name": "r²SCAN", "program": "dft", "known_error": "These runs use's own PAW data, which differ from the ground state's."}, "notes": ["The gradients are for atoms at rest. Vzz is the tensor's principal value of largest size. A coupling is the size of eQVzz/h, for the isotope's tabulated quadrupole moment Q (Stone, IAEA, INDC(NDS)-0833, 2021).", "Spin–orbit coupling is left out, which can move the gradients at and beside Pt and Au. In our tests it moved some heavy elements' by next to nothing, and Bi's in Bi₂Se₃ by over half.", "We haven't compared a gradient at Pt with measurement, so the known error doesn't cover it."], "caution": "Some of these results are doubtful; see the notes after them.", "structure": {"cell": {"a": 3.179, "c": 12.72}, "sites": [["Pt", "4e", 0, 0, 0.3605], ["Au", "2a", 0, 0, 0], ["B", "4d", 0, 0.5, 0.25]], "relaxed_in": "r²SCAN", "starting_structure": "a calculated one from the Alexandria database"}, "values": {"sites": {"Pt": {"Vzz_1e21_V_per_m2": -11.4, "asymmetry": 0.0}, "Au": {"Vzz_1e21_V_per_m2": 16.1, "asymmetry": 0.0, "Vzz_axis": "along c", "isotope": "197Au", "quadrupole_coupling_size_MHz": 213, "highest_NQR_line_MHz": 107}, "B": {"Vzz_1e21_V_per_m2": -0.94, "asymmetry": 0.0, "isotope": "11B", "quadrupole_coupling_size_MHz": 0.921, "highest_NQR_line_MHz": 0.46}}}, "ground_state": {"method": "r²SCAN", "program": "dft", "energy_above_hull_meV_per_atom": 15, "magnetic_order": "none"}, "notes_on_the_results": {"notes": ["By Löwdin's projections in the DFT code, Au's d orbitals hold 9.70 electrons, and dxy + dx²−y² − (dxz + dyz)/2 − dz² is +0.02, with z along the axis of Vzz. These counts move charge from anions to cations, so they compare only between sites with like neighbours, and to about 0.03 electron. A positive imbalance makes Vzz more positive, but uneven p orbitals, which aren't counted, often outweigh it.", "The gradient at Pt is what is left of large parts that cancel.", "The gradient at Au is less sure than the known error says. Those of linear gold(I) were 11 to 38% too small, and those of square-planar gold(III) up to 1.9 mm/s off, most of all where the measured one is near zero.", "At Pt and B, a coarser mesh of k-points may change the gradient by up to a quarter, or by 0.04 × 10²¹ V/m² where it is small."]}, "run_times": {"this_property": ["r²SCAN single point with electric field gradients (5 atoms, 6,561 k-points): 23 s on 4 vCPUs (Intel Xeon).", "r²SCAN single point with electric field gradients on a coarser k-mesh as a check (5 atoms, 3,087 k-points): 17 s on 4 vCPUs (Intel Xeon).", "r²SCAN single point (5 atoms, 1,600 k-points): 12 s on 4 vCPUs (AMD EPYC).", "Together these used 3.5 vCPU-minutes."]}}